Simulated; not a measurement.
{"formula": "CaCO3", "space_group": "P321", "property": "second-order optical susceptibility", "method": {"name": "r²SCAN perturbation theory to third order, for the electrons at low frequency with the ions held", "program": "The DFT code, with our own scripts for the figures over directions", "known_error": "In our tests on 17 crystals with gaps over 1.5 eV in r²SCAN, a main entry was typically 15% from the one measured with infrared light and at worst 3 times it, in NaNO₂, and small entries were far rougher."}, "notes": ["The response has local fields but no excitons, and keeps r²SCAN's own gap, which is about 5.7 eV on its k-mesh, though a mesh can miss the band edges.", "d is half of χ⁽²⁾, in Voigt's notation with x along a and z along c. Symmetry, and Kleinman's at low frequency, gives the entries that aren't listed, and all change sign in the inverted crystal.", "A powder's d is Kurtz and Perry's root mean square over orientations, which ignores phase matching. The largest d is a size, without its sign.", "Miller's ratio is the powder's d over the cube of the mean linear susceptibility.", "The remaining notes are on the crystal's structure and ground state.", "The gap in r²SCAN is typically 20 to 30% too narrow, by our tests."], "structure": {"cell": {"a": 4.978, "c": 8.618}, "sites": [["Ca", "1a", 0, 0, 0], ["Ca", "2d", "1/3", "2/3", 0.3347], ["C", "1b", 0, 0, 0.5], ["C", "2d", "1/3", "2/3", 0.8296], ["O", "3f", 0.7417, 0, 0.5], ["O", "6g", 0.077, 0.4063, 0.8297]], "relaxed_in": "r²SCAN", "starting_structure": "a calculated one from the Materials Project"}, "values": {"powder_d_pm_per_V": 0.65, "largest_d_with_pump_and_harmonic_polarised_alike_pm_per_V": 0.94, "light_polarised_for_that_d": "along a", "d_pm_per_V": {"d11": 0.94}, "refractive_indices_for_light_polarised": {"across c": 1.672, "along c": 1.504}, "miller_ratio_pm_per_V": 0.154}, "measured": ["Measured on CaCO3 (calcite): refractive index 1.658 (single crystal, in the basal plane, visible light, exact wavelength uncertain).", "Measured on CaCO3 (calcite, R-3c): refractive index 1.486 (single crystal, at 589 nm, along c, typical value).", "Measured on CaCO3 (calcite, R-3c): refractive index 1.486 (at 589 nm, along c, 293 K).", "Measured on CaCO3 (calcite (iceland spar), R-3c): refractive index 1.65 (at 760.8 nm, in the basal plane, 293 K).", "Measured on CaCO3 (R-3c): refractive index 1.4864 (at 589.3 nm, along c)."], "ground_state": {"method": "r²SCAN", "program": "dft", "energy_above_hull_meV_per_atom": 8, "magnetic_order": "none"}, "notes_on_the_results": {"notes": ["The remaining notes are on the crystal's structure and ground state.", "The crystal's relaxation began in space group C2 with 15 atoms in the primitive cell, and ended within 0.03 Å of the higher symmetry of space group P321.", "The crystal lies 8 meV per atom above another structure of this formula, a measured one (COD 9000965) in space group R-3c."]}, "run_times": {"this_property": ["r²SCAN DFPT Raman tensors and χ⁽²⁾ with their ground state (15 atoms, 32 k-points, further k-points of its own for the field's response): 35 s on 16 vCPUs (AMD EPYC)."]}}